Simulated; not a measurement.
{"formula": "Ni2TiSn", "space_group": "Fm-3m", "property": "electron–phonon coupling and superconductivity", "method": {"name": "An attempt at harmonic phonons and their coupling to the electrons by linear response in PBEsol, with spin–orbit coupling", "program": "dft", "known_error": "In our tests on 11 heavy superconductors it gave 0.4 to 3.4 times the measured transition temperatures, and typically 0.8 times."}, "notes": ["The second relaxation has no spin–orbit coupling.", "It's in PBEsol since we don't run r²SCAN's linear response with spin–orbit coupling."], "structure": {"cell": {"a": 6.067}, "sites": [["Ni", "8c", 0.25, 0.25, 0.25], ["Ti", "4a", 0, 0, 0], ["Sn", "4b", 0.5, 0.5, 0.5]], "relaxed_in": "r²SCAN", "starting_structure": "a measured one from the Crystallography Open Database"}, "values": {"electron_phonon_coupling_lambda": null, "superconducting_temperature_K": null}, "ground_state": {"method": "r²SCAN", "program": "dft", "energy_above_hull_meV_per_atom": 56, "magnetic_order": "none"}, "notes_on_the_results": {"notes": ["No value is given. In PBEsol it has an imaginary harmonic phonon, of 4.8i meV at q = (0.67, 0.67, 0) in the reciprocal axes of the cell that is given. The crystal may distort, or be held by its atoms' own motion, or the functional may be wrong. A mode this small can also come from too few k-points. In that phonon, Ni has 79% of the atoms' mean square displacement and Sn 19%. Of the mean square motion between Ni and its nearest neighbours (Ti and Sn), 11% is along the bonds and the rest across them. For the linear response, the crystal was first relaxed again in PBEsol, where its volume is 1.4% smaller."]}, "run_times": {"this_property": ["PBEsol single point (4 atoms, 6×6×6 k-mesh): 5 s on 4 vCPUs (AMD EPYC).", "PBEsol relaxation, 2 runs (4 atoms): 8 s (9×9×9 k-mesh, 5 steps) and 13 s (16×16×16 k-mesh, 4 steps) on 4 vCPUs (AMD EPYC).", "PBEsol+SOC DFPT electron–phonon coupling with its ground state, Boltzmann resistivity and Eliashberg equations, stopped early after an imaginary phonon (4 atoms, 9×9×9 k-mesh, 3×3×3 q-mesh): 1.8 min on 60 vCPUs (Intel Xeon).", "Together these used 1.8 vCPU-hours."]}}